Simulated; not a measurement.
{"formula": "Sr4Nb3O10(PO4)", "space_group": "P1", "property": "effective masses", "method": {"name": "r²SCAN without spin–orbit coupling or phonons, as the bare bands' conductivity masses, averaged over each edge's carriers at 300 K", "program": "The DFT code and BoltzTraP2 26.3.1", "known_error": "In our tests against HSE06 with spin–orbit coupling, r²SCAN's mean masses were 8% off for the electrons of 12 semiconductors and 13% off for the holes of nine, which were mostly too light."}, "notes": ["A carrier's mass is the harmonic mean over directions.", "The distance to the next band is the least at one k-point, among the states within 0.1 eV of the edge.", "Values are capped at 50 mₑ. A heavier mass is only rough, and the interpolation's noise can make it far too light.", "Coordinates of k are in the reciprocal axes of the conventional cell.", "The remaining notes are on the crystal's structure and ground state.", "The gap in r²SCAN is typically 20 to 30% too narrow, by our tests."], "caution": "The crystal's structure or ground state is in some doubt; see the notes after the results.", "values": {"electron_mass_mₑ": 2.8, "electron_masses_by_direction_mₑ": {"along a": 0.94, "normal to the ac plane": 42, "at 5° from the normal to the ab plane": "over 50"}, "electron_density_of_states_mass_mₑ": 5.1, "effective_density_of_conduction_states_at_300_K_per_cm3": 2.9e+20, "conduction_bottom_at": "Γ", "distance_to_the_next_conduction_band_eV": 0.33, "hole_mass_mₑ": 2.6, "hole_masses_by_direction_mₑ": {"along a": 0.86, "along b": "over 50", "normal to the ab plane": "over 50"}, "hole_density_of_states_mass_mₑ": 6.5, "effective_density_of_valence_states_at_300_K_per_cm3": 4.1e+20, "valence_top_at": "zone-boundary point k = (0.5, 0, −0.5)", "distance_to_the_next_valence_band_eV": 0.66}, "structure": {"cell": {"a": 4.077, "b": 5.676, "c": 13.173, "alpha": 95.18, "beta": 97.87, "gamma": 90.85}, "sites": [["Sr", "1a", 0, 0, 0], ["Sr", "1a", 0.1244, 0.5549, 0.2396], ["Sr", "1a", 0.2796, 0.0986, 0.5546], ["Sr", "1a", 0.8257, 0.6454, 0.7341], ["Nb", "1a", 0.5156, 0.4924, 0.0153], ["Nb", "1a", 0.6072, 0.0443, 0.2371], ["Nb", "1a", 0.7545, 0.5876, 0.4595], ["P", "1a", 0.2826, 0.1394, 0.7929], ["O", "1a", 0.0473, 0.4723, 0.027], ["O", "1a", 0.1327, 1.0246, 0.2225], ["O", "1a", 0.2208, 0.5829, 0.4386], ["O", "1a", 0.3169, 0.3544, 0.7314], ["O", "1a", 0.3653, 0.9165, 0.7265], ["O", "1a", 0.5304, 0.6982, 0.9186], ["O", "1a", 0.4671, 0.1961, 0.9069], ["O", "1a", 0.5918, 0.7194, 0.1339], ["O", "1a", 0.593, 0.2043, 0.1085], ["O", "1a", 0.6811, 0.8183, 0.3365], ["O", "1a", 0.6673, 0.3319, 0.32], ["O", "1a", 0.7776, 0.8385, 0.5576], ["O", "1a", 0.769, 0.3538, 0.5476], ["O", "1a", 0.9335, 0.0895, 0.814]], "relaxed_in": "r²SCAN", "starting_structure": "a calculated one from the Materials Project"}, "ground_state": {"method": "r²SCAN", "program": "dft", "energy_above_hull_meV_per_atom": 63, "magnetic_order": "none"}, "notes_on_the_results": {"notes": ["Electrons, whose edge lies at Γ: 0.94 mₑ along a, 42.4 normal to the ac plane and 340 at 5° from the normal to the ab plane, with a harmonic mean of 2.75. Their density-of-states mass, with all bands and valleys, is 5.14 mₑ. At the edge's own wavevector, the next band lies 0.40 eV higher. Among the states within 0.1 eV of the edge, that vertical distance falls to about 0.33 eV.", "Holes, whose edge lies at the zone-boundary point k = (0.5, 0, −0.5): 0.86 mₑ along a, 160 along b and 4900 normal to the ab plane, with a harmonic mean of 2.56. Their density-of-states mass, with all bands and valleys, is 6.48 mₑ. At the edge's own wavevector, the next band lies 0.70 eV lower. Among the states within 0.1 eV of the edge, that vertical distance falls to about 0.66 eV.", "The remaining notes are on the crystal's structure and ground state.", "The crystal's relaxation moved far from the starting structure."]}, "run_times": {"this_property": ["r²SCAN single point with band energies, 5 runs (22 atoms, 36 k-points): from 21 s (bands at 102 k-points) to 67 s (bands at 320 k-points) on 16 vCPUs (AMD EPYC), summing to 3.9 min.", "BoltzTraP2, band interpolation and Boltzmann transport (22 atoms, 3 bands, 634 irreducible k-points): 9 s on 4 vCPUs (AMD EPYC).", "Together these used 63 vCPU-minutes."]}}